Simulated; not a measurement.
{"formula": "BaCaMn2O5", "space_group": "P4/mmm", "property": "magnetic ground state among collinear orders", "method": {"name": "r²SCAN+U (U = 1.7 eV on Mn)", "program": "dft", "known_error": "On oxides and halides with a U in our tests, it told rightly whether a magnet has a net moment or is an antiferromagnet in 158 of 184, missed measured ordered moments by 0.3 μB on average, and gave an order to 10 of 11 that really have none. Its competing phases and elements may have used any of our builds. Put on one zero, their energies agreed within 0.13 meV per atom in nine of ten, but about one magnetic run in fifty ended in another state."}, "notes": ["The moments are spins alone, and a site's is that within a sphere whose radius is about 0.4 of its atom's shortest bond.", "In our tests on oxides, the gap in r²SCAN with a U missed measured ones by 0.5 eV on average, and was about as often too wide as too narrow."], "caution": "Some of these results are doubtful; see the notes after them.", "structure": {"cell": {"a": 3.833, "c": 7.633}, "sites": [["Ba", "1a", 0, 0, 0], ["Ca", "1b", 0, 0, 0.5], ["Mn", "2h", 0.5, 0.5, 0.267], ["O", "1c", 0.5, 0.5, 0], ["O", "4i", 0, 0.5, 0.3009]], "relaxed_in": "r²SCAN+U (U = 1.7 eV on Mn)", "starting_structure": "a calculated one from the Alexandria database"}, "values": {"magnetic_order": "antiferromagnetic", "kind_of_order_is_decided_in_this_method": true, "net_moment_μB_per_formula_unit": 0.0, "site_moments_μB": {"Mn": [3.16, -3.16]}, "list_of_orders": [{"order": "the ground state's order (spins opposed in all of the Mn–Mn pairs at 3.60 Å, all at 3.87 Å and all at 4.04 Å)", "energy_meV_per_magnetic_atom": -61}, {"order": "spins opposed in all of the Mn–Mn pairs at 3.60 Å, half at 3.87 Å and all at 4.04 Å", "energy_meV_per_magnetic_atom": -60}, {"order": "spins opposed in all of the Mn–Mn pairs at 3.60 Å, none at 3.87 Å and all at 4.04 Å", "energy_meV_per_magnetic_atom": -58}, {"order": "spins opposed in none of the Mn–Mn pairs at 3.60 Å, all at 3.87 Å and all at 4.04 Å", "energy_meV_per_magnetic_atom": -42}, {"order": "parallel spins", "energy_meV_per_magnetic_atom": 0}]}, "ground_state": {"method": "r²SCAN+U", "program": "dft", "energy_above_hull_meV_per_atom": 8}, "notes_on_the_results": {"notes": ["By their coarse meshes of k-points, the list's energies can be several meV off.", "Spins are opposed in all of the Mn–Mn pairs at 3.56 Å and in all at 3.83 Å. The spins form alternating (112) layers, 2.2 Å apart. The pairs that O bridges at over 140° are Mn–O–Mn at 3.83 Å (165°) and 4.08 Å (180°), all opposed.", "This is the lowest state found from 12 collinear starts. The list's distances and energies, per Mn, are from rougher runs with fewer k-points, on the structure relaxed from parallel spins. With the two compared states relaxed and with the full k-points, this state lies 73 meV per Mn below parallel spins. In rougher runs, whose k-points may differ, another magnetic order lies only 2.9 meV per Mn above the one that is given, and has a gap in r²SCAN+U that is about 1.3 eV narrower. The list leaves out further states, from −39 up. In the list, the state at 0 is a metal.", "The electrons with a U may settle in several states, and this is the lowest that a search found in this cell."]}}